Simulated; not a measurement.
{"formula": "GaTe", "space_group": "P6_3/mmc", "property": "point defect", "of": {"defect": "Te vacancy"}, "method": {"name": "DD-RSH-CAM supercell at one k-point, with the atoms held where r²SCAN+rVV10 left them after a search in PBEsol, and corrected for its size", "program": "VASP 6.6.1, with our DFT code for the band gap and the permittivities, and pydefect 0.10.1 for the correction", "known_error": "Seven anion vacancies' levels were 0.2 eV from measured ones on average."}, "notes": ["Charges from +2 to −2 were calculated, in a supercell of 56 atoms whose images lie 10.8 Å apart. There, at one mean-value k-point, away from Γ, VASP relaxed 15 defect structures with PBEsol, and then, with r²SCAN+rVV10, the best at each charge that the defect held. A relaxation stops, often at its first step in the second functional, once it is predicted to gain under 4 meV more in the first or 8 meV in the second, and that gain is counted. One that runs out of steps may have up to 50 meV left. The size correction (after Kumagai and Oba) uses a static permittivity of 7.1 to 11.5 by axis.", "Only the nearest neighbours are listed, so longer bonds may be left out.", "The remaining notes are on the crystal's structure and ground state.", "Without spin–orbit coupling, a narrow gap in r²SCAN+rVV10 of a compound of Sb, Te, Hg or Tl can be too wide as well as too narrow."], "caution": "Some of these results are doubtful; see the notes after them.", "values": {"host_band_gap_eV": 1.11, "stable_charges": [0, -1, -2], "transition_levels": [{"charges": "0/-1", "above_valence_band_eV": 0.65, "below_conduction_band_eV": 0.45}, {"charges": "-1/-2", "above_valence_band_eV": 0.95, "below_conduction_band_eV": 0.15}]}, "structure": {"cell": {"a": 4.068, "c": 16.986}, "sites": [["Ga", "4f", "1/3", "2/3", 0.1786], ["Te", "4f", "1/3", "2/3", 0.6044]], "relaxed_in": "r²SCAN+rVV10", "starting_structure": "a calculated one from the Materials Project"}, "ground_state": {"method": "r²SCAN+rVV10", "program": "our DFT code", "energy_above_hull_meV_per_atom": 0, "magnetic_order": "none"}, "notes_on_the_results": {"notes": ["VASP then ran DD-RSH-CAM on three of the defect's structures and on the perfect cell, with the atoms held. Those are the states that were stable in r²SCAN or might become so, and the hybrid hasn't tested any other charge. The valence-band top is the perfect cell's highest level, moved by r²SCAN's step from its k-point to the true top, and the gap of 1.1 eV is DD-RSH-CAM's by our DFT code. These values leave out spin–orbit coupling, which narrows the ground state's gap by 0.09 eV. DD-RSH-CAM's share of exact exchange falls from 100% at short range to 12% at long range, which is the inverse of the crystal's electronic permittivity, and is half way between at 0.4 Å.", "As the Fermi level rises through the gap, the defect's charge goes from 0 to −1, then −2. (0/−1) lies 0.65 eV above the valence-band top and 0.45 eV below the conduction-band bottom. (−1/−2) lies 0.95 eV above the valence-band top and 0.15 eV below the conduction-band bottom. No positive state was found to be stable in the gap.", "Counting from the valence-band top, the study from r²SCAN+rVV10's energies, in HSE06's gap of 0.9 eV, has (0/−1) at 0.44 eV; (−1/−2) at 0.69 eV. That puts (0/−1) 0.45 eV and (−1/−2) 0.20 eV below HSE06's conduction-band bottom.", "At a charge of 0, its 3 nearest Ga (at first 2.66 Å away) move about 0.4 Å inwards. At a charge of −1, with one unpaired electron and 41% of the atoms' spin on two Ga, its 3 nearest Ga (at first 2.66 Å away) move about 0.5 Å inwards. At a charge of −2, one Ga atom nearby moves 1.1 Å towards the site, and then has 3 Ga at 2.50 to 2.61 Å, while 2 other Ga atoms move 0.6 Å.", "That near the conduction-band bottom, and at so high a charge, (−1/−2) may not lie in the gap at all, given the error of the correction for the cell's size."]}, "run_times": {"this_property": ["Our DFT code, r²SCAN DFPT permittivity and Born charges with their ground state (8 atoms, 128 k-points, 432-point k-mesh for the density and further k-points of its own for the field's response): 80 s on 16 vCPUs (Intel Xeon).", "Our DFT code, RPA@r²SCAN dielectric matrix at one q-point with its ground state (8 atoms, 4 k-points, 1,015 empty bands, 150 eV screening cutoff): 17 s on 16 vCPUs (Intel Xeon).", "Our DFT code, DD-RSH-CAM single point (8 atoms, 98 k-points): 50 s on 16 vCPUs (AMD EPYC).", "Our DFT code, DD-RSH-CAM's screened stand-in single point with band energies (8 atoms, 98 k-points, bands at 1 k-point): 54 s on 16 vCPUs (AMD EPYC).", "Our DFT code, r²SCAN single point, 2 runs (8 atoms): 8 s (72 k-points) and 10 s (243 k-points) on 4 vCPUs (AMD EPYC).", "Our DFT code, r²SCAN single point with band energies, 4 runs (8 atoms): from 7 s (98 k-points, bands at 4 k-points) to 18 s (128 k-points, bands at 79 k-points) on 4 vCPUs (AMD EPYC), summing to 44 s.", "Our DFT code, HSE06 single point with band energies (8 atoms, 98 k-points, bands at 1 k-point): 41 s on 16 vCPUs (AMD EPYC).", "Our DFT code, r²SCAN DFPT Γ-point phonons, permittivity and Born charges with their ground state (8 atoms, 128 k-points, 432-point k-mesh for the density and further k-points of its own for the field's response): 47 s on 16 vCPUs (AMD EPYC).", "pydefect, finite-size charge corrections, 18 runs: 2 to 3 s each on 4 vCPUs (Intel Xeon), summing to 38 s.", "Its runs, timed or not, include those on the perfect crystal, and the semilocal search for the defect's structures."]}}